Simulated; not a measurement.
{"formula": "RbFe2Cl8", "space_group": "C2/m", "property": "band gap", "method": {"name": "HSE06, without phonons or spin–orbit coupling", "program": "dft", "known_error": "In our tests HSE06 left no gap in two magnets that are measured to have one of about 1 eV or more."}, "notes": ["The calculation keeps the crystal's symmetry, so it could miss a gap that needs orbitals or charges to order, or atoms to pair.", "The remaining notes are on the crystal's structure and ground state.", "r²SCAN+U+rVV10 can choose the wrong magnetic order, or give one to a crystal that really has none."], "caution": "The crystal's structure or ground state is in some doubt; see the notes after the results.", "values": {"band_gap_eV": 0.0, "sizes_of_the_largest_moments_within_atomic_spheres_μB": {"Fe": 3.86, "Cl": 0.15}}, "structure": {"cell": {"a": 13.062, "b": 6.225, "c": 8.411, "beta": 111.8}, "sites": [["Rb", "2a", 0, 0, 0], ["Fe", "4i", 0.2018, 0, 0.674], ["Cl", "4i", 0.1773, 0, 0.4031], ["Cl", "4i", 0.3767, 0, 0.8391], ["Cl", "8j", 0.1132, 0.2624, 0.7436]], "relaxed_in": "r²SCAN+U+rVV10 (U = 2.5 eV on Fe)", "starting_structure": "a calculated one from the Alexandria database"}, "ground_state": {"method": "r²SCAN+U+rVV10", "program": "dft", "energy_above_hull_meV_per_atom": 98, "band_gap_eV": 0.0, "magnetic_order": "antiferromagnetic"}, "notes_on_the_results": {"notes": ["The remaining notes are on the crystal's structure and ground state.", "The ground state's Fermi level lies about 0.6 eV below a gap of about 1.9 eV, with 1 hole between them for every 11 atoms.", "The crystal comes out as a metal with its U, which suits insulators: a U favours moments, and an order of charges or orbitals that would open a gap can be missed."]}, "run_times": {"this_property": ["HSE06 single point with band energies (11 atoms, 60 k-points, bands at 8 k-points, spin-polarised): 60 s on 16 vCPUs (AMD EPYC).", "HSE06 single point with band energies (11 atoms, 60 k-points, bands at 8 k-points, spin-polarised): 70 s on 32 vCPUs (Intel Xeon).", "PBEsol+U single point, 2 runs (11 atoms, 12 k-points, spin-polarised): 8 to 9 s each on 4 vCPUs (Intel Xeon).", "PBEsol+U search for the lowest filling of the orbitals (11 atoms, 12 k-points, spin-polarised, light settings): 15 s on 4 vCPUs (Intel Xeon).", "Together these used 55 vCPU-minutes."]}}